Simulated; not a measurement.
{"formula": "Ti4GeTe8", "space_group": "R3m", "property": "altermagnetism and spin splitting", "method": {"name": "r²SCAN+rVV10", "program": "dft", "known_error": "Its classing of a given order agreed with a second analysis for all 137 antiferromagnets in our tests, so it is as sure as the calculated order and structure."}, "notes": ["The values leave out spin–orbit coupling.", "The remaining notes are on the crystal's structure and ground state.", "r²SCAN+rVV10 can give a metal moments that are too large, or that the real one lacks, and can choose the wrong order."], "caution": "The crystal's structure or ground state is in some doubt; see the notes after the results.", "structure": {"cell": {"a": 7.95, "c": 19.599}, "sites": [["Ti", "3a", 0, 0, 0], ["Ti", "9b", 0.1382, 0.8618, 0.8485], ["Ge", "3a", 0, 0, 0.3808], ["Te", "3a", 0, 0, 0.2438], ["Te", "3a", 0, 0, 0.7513], ["Te", "9b", 0.1537, 0.8463, 0.0998], ["Te", "9b", 0.1612, 0.8388, 0.5983]], "relaxed_in": "r²SCAN+rVV10", "starting_structure": "a calculated one from the Open Quantum Materials Database"}, "values": {"is_altermagnet": false, "largest_spin_moment_within_a_sphere_μB": 0.81, "best_other_order_less_best_altermagnet_meV_per_magnetic_atom": -43}, "ground_state": {"method": "r²SCAN+rVV10", "program": "dft", "energy_above_hull_meV_per_atom": 69, "magnetic_order": "antiferromagnetic"}, "notes_on_the_results": {"notes": ["In the calculated order, spins are parallel out to 3.53 Å, and opposed in all of the Ti1–Ti2 pairs at 4.46 Å and in none of the Ti2–Ti2 pairs at 4.65 Å. An element's sites are numbered as they come in the structure. The real crystal's pattern can be another.", "It isn't an altermagnet, since a translation takes one spin's atoms to the other's, which makes the two spins' bands the same at every k-point. Of the orders that were searched, the best altermagnet lies 43 meV per Ti higher. That compares the best order of each sort on the structure and k-points of the search's rougher runs, and so leaves out what each gains by relaxing.", "The remaining notes are on the crystal's structure and ground state.", "The crystal's relaxation began in space group F-43m with 13 atoms in the primitive cell, and didn't keep that symmetry.", "The pattern of the opposed spins is in doubt, since the order that was lowest in rougher runs seems to lack a change of structure by which the ground state gained."]}}